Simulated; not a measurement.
{"formula": "AuOsBr6", "space_group": "C2/m", "property": "a calculation that gave no result", "of": {"calculation": "a fit to the energies of spin orders", "settings": {"transition": "Néel"}}, "method": {"name": "a fit to the energies of spin orders, for the crystal as relaxed in r²SCAN+rVV10", "program": "The DFT code for the ground state"}, "notes": ["The remaining notes are on the crystal's structure and ground state.", "Without a U, the gap in r²SCAN+rVV10 of a compound with moments on an open d shell can be several times too narrow.", "The magnetic orders were compared without spin–orbit coupling, which is strong on Os, and can change which is lowest.", "r²SCAN+rVV10 can choose the wrong magnetic order, or give one to a crystal that really has none."], "caution": "The crystal's structure or ground state is in some doubt; see the notes after the results.", "structure": {"cell": {"a": 6.825, "b": 10.77, "c": 6.763, "beta": 113.48}, "sites": [["Au", "2a", 0, 0, 0], ["Os", "2d", 0, 0.5, 0.5], ["Br", "4i", 0.2855, 0, 0.7127], ["Br", "8j", 0.2419, 0.3394, 0.7458]], "relaxed_in": "r²SCAN+rVV10", "starting_structure": "a calculated one from the Alexandria database"}, "ground_state": {"method": "r²SCAN+rVV10", "program": "dft", "energy_above_hull_meV_per_atom": 18, "magnetic_order": "antiferromagnetic"}, "notes_on_the_results": {"notes": ["The calculation in r²SCAN+rVV10 gave no ordering temperature. The couplings were to be fitted to the energies of collinear orders. 16 runs were made, in cells of up to 32 atoms, of which 10 are left out, for moments that changed their sizes or directions. The k-meshes have 24 to 84 points. The order's distortion, which is averaged out of the structure, is left out of these runs too. It lowers the calculated order, so the model can understate that order's stability and its ordering temperature. That leaves too few to fix the couplings, so there are no values. Spins that turn over or change size with their order don't follow a Heisenberg model.", "The remaining notes are on the crystal's structure and ground state.", "In its magnetic order, a distortion shifts atoms by up to 0.02 Å, which is averaged out in the structure that is given.", "The ground state's band edges weren't searched for again with spin–orbit coupling, so its gap with that may be too wide."]}, "run_times": {"this_calculation": ["r²SCAN+rVV10 single point, 14 runs (spin-polarised): from 9 s (16 atoms, 48 k-points) to 3.5 min (32 atoms, 36 k-points) on 16 vCPUs (Intel Xeon), summing to 9.7 min.", "r²SCAN+rVV10 single point, 2 runs (8 atoms, 84 k-points, spin-polarised): 24 to 26 s each on 4 vCPUs (Intel Xeon).", "Together these used 2.6 vCPU-hours."]}}